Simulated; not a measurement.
{"material": "Ti₅Te₄ on c-BN(001)", "family": "contacts to nitride semiconductors", "design": {"semiconductor": "c-BN", "face": "(001)", "contact": "Ti5Te4"}, "name": "Ti₅Te₄ on c-BN(001)", "semiconductor": "c-BN", "semiconductor_face": "(001)", "contact": "Ti5Te4", "contact_structure": "relaxed from COD 2310397", "contact_space_group": "I4/m", "spin": "none, so any magnetic order is left out", "terminating_element": null, "segregated_element": null, "method": "Periodic cells of alternating semiconductor and contact, each with two interfaces and its own orientation of the contact, which takes the strain. The learned potential PET-MAD chose each cell's endings and arrangement. Our DFT code then relaxed all but the semiconductor's middle in r²SCAN (PAW, 480 eV). A barrier joins r²SCAN's Fermi level to the bulk's HSE06 band edges through the electrostatic potential in that middle, with spin–orbit coupling in the valence edge. It and the interface energy are means of the cell's two interfaces. The interface energy is against the bulk semiconductor and the strained contact, whose strain energy is the learned potential's, at the chemical potentials given, which are in the middle of any range that is left free, and against the pure element for any added atoms. That with no reservoir has each cell at the potentials that favour it least, of those that the two crystals allow. A relaxation has settled once its forces are under 0.12 eV/Å and the next step promises under 0.03 eV, or once they are under 0.35 eV/Å and two steps have gained under 0.03 eV.", "check_against_measurements": {"summary": "This method failed its comparison with measurements on such contacts. Against published electron barriers of 13 contacts on GaN and AlN, it was 1.16 eV off (root mean square), though studies of n-type and p-type layers differ by more than that among themselves. Within one study, the difference between two contacts was 1.00 eV off, which is worse than the 0.42 eV of predicting none. AlGaN₂, BN, most compounds and interface energies are unchecked. That comparison came before the search was made to favour stoichiometric faces, and a rerun of most of its cases was still worse than predicting none. The calculated gaps of GaN and AlN are 3.15 and 5.61 eV, against a measured 3.43 (Liu et al., MRS Proceedings) and 6.02 (Physical Review B 82, 075208, 2010). So these values are this method's, and aren't known to be a real contact's.", "properties": {}}, "notes": ["with one cell, the barrier is that of the arrangement found, and another search could give a different one", "every interface is clean and at 0 K; the search lets the outer 3 to 4 Å of each crystal mix, which for a reactive metal can take up most or all of the contact, as that may be only 11 Å thick", "the search is short and can miss the lowest arrangement, and the barriers have no image lowering or band bending", "the k-mesh is shifted to leave out the zone's centre, so states at a band's very edge aren't sampled; a negative barrier means that the Fermi level lies in the band, and its size is rough", "VASP supplied the band edges' small steps from the k-mesh to the true extrema, and the spin–orbit shift", "in choosing the cells, any more or less N than a stoichiometric face has was priced at whichever end of the semiconductor's range of chemical potentials favours it least"], "electron_barrier_eV": 2.77, "hole_barrier_eV": 3.01, "hse06_band_gap_eV": 5.78, "interface_energy_J_per_m2": 3.29, "interface_energy_with_no_reservoir_J_per_m2": 3.97, "values_are": "means over the cells", "cells_without_a_result": 0, "barrier_standard_error_eV": 0.6, "barrier_standard_error_is": "from the difference between a cell's two interfaces", "chemical_potentials_against_the_elements_eV": {"B": -1.32, "N": -1.32, "Ti": -0.7, "Te": -0.87}, "cells": [{"contact_face": "(101)", "contact_strains_percent": [0.3, -5.9], "area_angstrom2": 52.2, "formula": "B72N74Te14Ti20", "electron_barrier_eV": 2.77, "hole_barrier_eV": 3.01, "interface_energy_J_per_m2": 3.29, "rough_electron_barriers_at_the_semiconductors_upper_and_lower_faces_from_the_field_in_its_middle_eV": [3.37, 2.18], "k_mesh": [4, 4, 1], "largest_force_eV_per_angstrom": 0.174, "relaxation_settled": true, "thickest_mixed_layer_angstrom": 0.4, "contact_atoms": 34, "contact_atoms_over_3.6_angstrom_from_the_semiconductors": 18, "structure_from_the_learned_potential": {"lattice_angstrom": [[5.11, 5.11, 0.0], [-5.11, 5.11, 0.0], [-0.58, 4.302, 30.826]], "species": ["Te", "Ti", "Te", "Te", "Te", "Ti", "Ti", "Ti", "Ti", "B", "N", "N", "N", "N", "N", "B", "B", "B", "B", "B", "B", "B", "B", "N", "N", "N", "N", "N", "N", "N", "N", "B", "B", "B", "B", "B", "B", "B", "B", "N", "N", "N", "N", "N", "N", "N", "N", "B", "B", "B", "B", "B", "B", "B", "B", "N", "N", "N", "N", "N", "N", "N", "N", "B", "B", "B", "B", "B", "B", "B", "B", "N", "N", "N", "N", "N", "N", "N", "N", "B", "B", "B", "B", "B", "B", "B", "B", "N", "N", "N", "N", "N", "N", "N", "N", "B", "B", "B", "B", "B", "B", "B", "B", "N", "N", "N", "N", "N", "N", "N", "N", "B", "B", "B", "B", "B", "B", "B", "B", "N", "N", "N", "N", "N", "N", "N", "N", "B", "B", "B", "B", "B", "B", "B", "B", "N", "N", "N", "N", "N", "N", "N", "N", "B", "B", "B", "B", "B", "B", "B", "Ti", "N", "N", "N", "N", "N", "Ti", "Te", "Ti", "Ti", "Ti", "Te", "Te", "Ti", "Te", "Te", "Ti", "Ti", "Ti", "Ti", "Te", "Te", "Ti", "Te", "Te", "Ti", "Ti", "Ti", "Ti", "Te"], "cartesian_positions_angstrom": [[-4.282, 5.566, -11.889], [-1.698, 4.776, -11.887], [0.985, 4.29, -11.702], [2.775, 7.189, -11.093], [-1.231, 8.77, -9.659], [-3.76, 3.855, -9.649], [0.37, 6.323, -9.602], [-0.587, 3.567, -9.335], [-2.542, 6.444, -9.359], [1.282, 3.081, -8.328], [-1.208, 5.207, -8.166], [-3.756, 5.206, -8.145], [1.28, 4.809, -8.142], [1.244, 7.585, -8.13], [-1.348, 2.477, -8.07], [2.536, 7.581, -7.293], [-0.084, 2.588, -7.242], [-2.486, 5.13, -7.254], [-0.026, 5.1, -7.212], [-4.788, 5.141, -7.138], [2.364, 2.58, -7.139], [0.241, 7.67, -7.116], [2.269, 5.038, -7.101], [-0.014, 8.963, -6.385], [-0.0, 1.262, -6.352], [2.532, 6.318, -6.343], [-2.552, 3.824, -6.335], [-2.542, 6.419, -6.318], [2.581, 3.822, -6.309], [-0.003, 6.415, -6.312], [-0.047, 3.854, -6.26], [3.826, 6.362, -5.42], [-1.273, 8.955, -5.395], [1.284, 1.284, -5.391], [-1.278, 6.41, -5.387], [-1.301, 3.83, -5.387], [-3.776, 3.836, -5.391], [1.274, 6.38, -5.376], [1.22, 3.834, -5.364], [-1.288, 2.536, -4.51], [-3.832, 5.11, -4.521], [3.838, 5.108, -4.512], [1.286, 7.665, -4.52], [-1.27, 7.683, -4.504], [-1.296, 5.121, -4.496], [1.27, 5.111, -4.498], [1.272, 2.554, -4.516], [5.109, 5.109, -3.604], [-0.008, 2.546, -3.603], [-2.55, 2.55, -3.605], [-2.555, 5.117, -3.601], [2.552, 2.56, -3.598], [2.555, 5.108, -3.597], [-0.014, 5.113, -3.597], [0.006, 7.672, -3.602], [0.0, 1.278, -2.71], [0.0, 3.832, -2.71], [-2.555, 3.832, -2.71], [-2.555, 6.387, -2.71], [2.555, 3.832, -2.71], [2.555, 6.387, -2.71], [0.0, 6.387, -2.71], [0.0, 8.942, -2.71], [-3.832, 3.832, -1.807], [1.278, 1.278, -1.807], [3.832, 6.387, -1.807], [-1.278, 3.832, -1.807], [-1.278, 6.387, -1.807], [3.832, 3.832, -1.807], [1.278, 3.832, -1.807], [1.278, 6.387, -1.807], [-3.832, 5.11, -0.903], [1.278, 2.555, -0.903], [-1.278, 2.555, -0.903], [-1.278, 5.11, -0.903], [-1.278, 7.665, -0.903], [3.832, 5.11, -0.903], [1.278, 5.11, -0.903], [1.278, 7.665, -0.903], [-2.555, 2.555, 0.0], [-2.555, 5.11, 0.0], [5.11, 5.11, 0.0], [0.0, 2.555, 0.0], [0.0, 5.11, 0.0], [0.0, 7.665, 0.0], [2.555, 2.555, 0.0], [2.555, 5.11, 0.0], [-2.555, 3.832, 0.903], [-2.555, 6.387, 0.903], [0.0, 1.278, 0.903], [0.0, 3.832, 0.903], [0.0, 6.387, 0.903], [0.0, 8.942, 0.903], [2.555, 3.832, 0.903], [2.555, 6.387, 0.903], [3.832, 6.387, 1.807], [-1.278, 3.832, 1.807], [-3.832, 3.832, 1.807], [1.278, 1.278, 1.807], [1.278, 3.832, 1.807], [1.278, 6.387, 1.807], [-1.278, 6.387, 1.807], [3.832, 3.832, 1.807], [-1.278, 2.555, 2.71], [-1.278, 5.11, 2.71], [-3.832, 5.11, 2.71], [1.278, 2.555, 2.71], [1.278, 5.11, 2.71], [1.278, 7.665, 2.71], [-1.278, 7.665, 2.71], [3.832, 5.11, 2.71], [5.116, 5.112, 3.601], [-0.0, 2.56, 3.604], [2.556, 7.658, 3.61], [-2.555, 5.105, 3.605], [2.556, 2.562, 3.606], [2.553, 5.115, 3.611], [-0.005, 5.107, 3.612], [0.004, 7.662, 3.606], [-0.002, 1.287, 4.505], [-2.562, 6.385, 4.504], [0.006, 8.935, 4.504], [2.549, 3.842, 4.508], [0.001, 6.382, 4.515], [-2.558, 3.822, 4.514], [2.556, 6.389, 4.521], [-0.011, 3.831, 4.519], [3.838, 3.862, 5.391], [-1.285, 6.387, 5.385], [1.274, 1.292, 5.384], [3.84, 6.366, 5.41], [1.283, 8.929, 5.4], [1.271, 3.863, 5.414], [-1.293, 3.83, 5.416], [1.277, 6.359, 5.426], [3.913, 5.114, 6.27], [-1.303, 7.656, 6.308], [1.277, 2.546, 6.311], [-3.808, 5.098, 6.308], [1.256, 5.108, 6.321], [-1.298, 5.103, 6.35], [1.266, 7.658, 6.352], [-1.296, 2.555, 6.354], [2.553, 2.811, 7.067], [-2.575, 5.224, 7.118], [2.536, 7.411, 7.138], [-5.096, 5.118, 7.23], [-0.038, 7.667, 7.265], [0.067, 5.101, 7.282], [-0.053, 2.553, 7.326], [2.728, 5.101, 7.927], [-0.105, 8.978, 8.1], [-0.04, 1.247, 8.141], [-0.017, 6.361, 8.162], [0.093, 3.837, 8.186], [-2.657, 5.631, 8.474], [1.585, 2.384, 9.088], [-2.574, 2.595, 9.378], [-1.109, 5.008, 9.459], [-0.162, 7.644, 9.639], [-4.266, 5.107, 9.668], [3.122, 4.277, 10.715], [0.075, 2.095, 11.518], [-2.311, 6.788, 11.745], [0.301, 6.024, 11.836], [-2.97, 4.193, 12.493], [1.574, 3.909, 13.001], [-0.468, 8.48, 13.01], [0.894, 1.017, 14.006], [-1.163, 5.608, 14.144], [3.364, 5.456, 14.325], [-0.051, 3.346, 15.157], [2.778, 2.809, 15.318], [0.49, 7.393, 15.428], [-2.908, 5.266, 16.288], [1.59, 5.124, 16.495], [4.686, 4.579, 16.611], [0.885, 2.308, 17.495], [-1.085, 6.786, 17.627], [3.435, 6.541, 17.989]]}, "structure_relaxed_in_r2scan": {"lattice_angstrom": [[5.11, 5.11, 0.0], [-5.11, 5.11, 0.0], [-0.674, 4.448, 30.792]], "species": ["Te", "Ti", "Te", "Te", "Te", "Ti", "Ti", "Ti", "Ti", "B", "N", "N", "N", "N", "N", "B", "B", "B", "B", "B", "B", "B", "B", "N", "N", "N", "N", "N", "N", "N", "N", "B", "B", "B", "B", "B", "B", "B", "B", "N", "N", "N", "N", "N", "N", "N", "N", "B", "B", "B", "B", "B", "B", "B", "B", "N", "N", "N", "N", "N", "N", "N", "N", "B", "B", "B", "B", "B", "B", "B", "B", "N", "N", "N", "N", "N", "N", "N", "N", "B", "B", "B", "B", "B", "B", "B", "B", "N", "N", "N", "N", "N", "N", "N", "N", "B", "B", "B", "B", "B", "B", "B", "B", "N", "N", "N", "N", "N", "N", "N", "N", "B", "B", "B", "B", "B", "B", "B", "B", "N", "N", "N", "N", "N", "N", "N", "N", "B", "B", "B", "B", "B", "B", "B", "B", "N", "N", "N", "N", "N", "N", "N", "N", "B", "B", "B", "B", "B", "B", "B", "Ti", "N", "N", "N", "N", "N", "Ti", "Te", "Ti", "Ti", "Ti", "Te", "Te", "Ti", "Te", "Te", "Ti", "Ti", "Ti", "Ti", "Te", "Te", "Ti", "Te", "Te", "Ti", "Ti", "Ti", "Ti", "Te"], "cartesian_positions_angstrom": [[-4.262, 5.538, -11.885], [-1.679, 4.777, -11.825], [1.014, 4.257, -11.658], [2.841, 7.165, -11.053], [-1.244, 8.809, -9.529], [-3.739, 3.849, -9.664], [0.404, 6.351, -9.669], [-0.528, 3.633, -9.325], [-2.522, 6.442, -9.418], [1.315, 3.078, -8.317], [-1.222, 5.212, -8.156], [-3.759, 5.208, -8.154], [1.269, 4.784, -8.14], [1.247, 7.589, -8.137], [-1.312, 2.502, -8.075], [2.549, 7.595, -7.319], [-0.061, 2.587, -7.242], [-2.497, 5.117, -7.273], [-0.029, 5.1, -7.228], [-4.814, 5.149, -7.174], [2.329, 2.572, -7.114], [0.233, 7.668, -7.144], [2.302, 5.033, -7.143], [0.009, 8.964, -6.372], [0.007, 1.265, -6.35], [2.539, 6.318, -6.356], [-2.547, 3.828, -6.332], [-2.542, 6.414, -6.316], [2.58, 3.822, -6.304], [0.008, 6.406, -6.32], [-0.043, 3.846, -6.26], [3.828, 6.356, -5.446], [-1.262, 8.951, -5.419], [1.285, 1.278, -5.405], [-1.274, 6.408, -5.414], [-1.298, 3.829, -5.414], [-3.782, 3.836, -5.418], [1.282, 6.38, -5.402], [1.223, 3.837, -5.379], [-1.286, 2.536, -4.523], [-3.828, 5.11, -4.517], [3.842, 5.105, -4.52], [1.286, 7.665, -4.519], [-1.269, 7.676, -4.516], [-1.288, 5.121, -4.508], [1.272, 5.112, -4.5], [1.269, 2.553, -4.512], [5.114, 5.109, -3.609], [-0.011, 2.548, -3.609], [-2.548, 2.55, -3.611], [-2.551, 5.114, -3.605], [2.554, 2.558, -3.606], [2.558, 5.109, -3.606], [-0.012, 5.113, -3.603], [0.001, 7.668, -3.609], [0.0, 1.278, -2.71], [0.0, 3.832, -2.71], [-2.555, 3.832, -2.71], [-2.555, 6.387, -2.71], [2.555, 3.832, -2.71], [2.555, 6.387, -2.71], [0.0, 6.387, -2.71], [0.0, 8.942, -2.71], [-3.832, 3.832, -1.807], [1.278, 1.278, -1.807], [3.832, 6.387, -1.807], [-1.278, 3.832, -1.807], [-1.278, 6.387, -1.807], [3.832, 3.832, -1.807], [1.278, 3.832, -1.807], [1.278, 6.387, -1.807], [-3.832, 5.11, -0.903], [1.278, 2.555, -0.903], [-1.278, 2.555, -0.903], [-1.278, 5.11, -0.903], [-1.278, 7.665, -0.903], [3.832, 5.11, -0.903], [1.278, 5.11, -0.903], [1.278, 7.665, -0.903], [-2.555, 2.555, 0.0], [-2.555, 5.11, 0.0], [5.11, 5.11, 0.0], [0.0, 2.555, 0.0], [0.0, 5.11, 0.0], [0.0, 7.665, 0.0], [2.555, 2.555, 0.0], [2.555, 5.11, 0.0], [-2.555, 3.832, 0.903], [-2.555, 6.387, 0.903], [0.0, 1.278, 0.903], [0.0, 3.832, 0.903], [0.0, 6.387, 0.903], [0.0, 8.942, 0.903], [2.555, 3.832, 0.903], [2.555, 6.387, 0.903], [3.832, 6.387, 1.807], [-1.278, 3.832, 1.807], [-3.832, 3.832, 1.807], [1.278, 1.278, 1.807], [1.278, 3.832, 1.807], [1.278, 6.387, 1.807], [-1.278, 6.387, 1.807], [3.832, 3.832, 1.807], [-1.278, 2.555, 2.71], [-1.278, 5.11, 2.71], [-3.832, 5.11, 2.71], [1.278, 2.555, 2.71], [1.278, 5.11, 2.71], [1.278, 7.665, 2.71], [-1.278, 7.665, 2.71], [3.832, 5.11, 2.71], [5.111, 5.109, 3.612], [0.001, 2.558, 3.615], [2.555, 7.658, 3.618], [-2.555, 5.109, 3.612], [2.555, 2.558, 3.614], [2.554, 5.111, 3.621], [-0.001, 5.108, 3.619], [0.001, 7.661, 3.614], [0.006, 1.284, 4.502], [-2.554, 6.389, 4.513], [0.004, 8.933, 4.508], [2.553, 3.834, 4.518], [-0.005, 6.384, 4.515], [-2.553, 3.828, 4.51], [2.554, 6.385, 4.519], [-0.001, 3.833, 4.522], [3.834, 3.856, 5.417], [-1.276, 6.388, 5.407], [1.271, 1.285, 5.398], [3.842, 6.375, 5.422], [1.284, 8.927, 5.409], [1.279, 3.856, 5.448], [-1.284, 3.827, 5.426], [1.275, 6.364, 5.442], [3.909, 5.116, 6.272], [-1.299, 7.655, 6.327], [1.27, 2.534, 6.325], [-3.814, 5.092, 6.304], [1.266, 5.118, 6.328], [-1.288, 5.096, 6.337], [1.265, 7.665, 6.332], [-1.291, 2.564, 6.334], [2.545, 2.668, 7.131], [-2.574, 5.259, 7.085], [2.539, 7.418, 7.133], [-5.098, 5.125, 7.233], [-0.019, 7.676, 7.256], [0.083, 5.098, 7.273], [-0.072, 2.561, 7.314], [2.764, 5.258, 7.938], [-0.091, 8.98, 8.101], [-0.129, 1.251, 8.151], [0.013, 6.392, 8.164], [0.08, 3.855, 8.187], [-2.649, 5.923, 8.343], [1.545, 2.538, 9.117], [-2.564, 2.762, 9.376], [-1.144, 5.173, 9.34], [-0.13, 7.755, 9.646], [-4.24, 5.24, 9.677], [3.138, 4.371, 10.715], [0.048, 2.157, 11.537], [-2.322, 6.835, 11.711], [0.26, 6.036, 11.798], [-3.069, 4.25, 12.523], [1.574, 3.979, 13.013], [-0.523, 8.512, 13.018], [0.842, 1.115, 14.012], [-1.254, 5.7, 14.113], [3.342, 5.521, 14.35], [-0.11, 3.452, 15.142], [2.721, 2.886, 15.318], [0.442, 7.453, 15.435], [-2.984, 5.357, 16.302], [1.564, 5.189, 16.521], [4.624, 4.651, 16.649], [0.814, 2.41, 17.504], [-1.175, 6.897, 17.604], [3.393, 6.674, 18.034]]}}], "notes_on_the_results": {"notes": ["the search could add or remove atoms at the chemical potentials given, as if from a reservoir, and the interface energy includes what that gained; had the two crystals been their only source, with pure elements left over, the same cells would give 3.97 J/m², or less if those elements reacted in turn"]}, "run_times": ["structure search with the learned potential PET-MAD (180 atoms): 1,078 s on 16 vCPUs (AMD EPYC).", "r²SCAN relaxation in our DFT code (180 atoms): 318 s on 16 vCPUs (AMD EPYC).", "r²SCAN single point in our DFT code (180 atoms): 644 s on 16 vCPUs (AMD EPYC)."]}